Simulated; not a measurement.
{"formula": "Y6PaO12", "space_group": "R-3", "property": "band gap", "method": {"name": "HSE06, without phonons or spin–orbit coupling", "program": "dft", "known_error": "In our tests HSE06 and r²SCAN disagreed on which magnets are half-metals, as on Co₂MnSi and Co₂FeSi, and we have no test of one spin's gap against measurement."}, "notes": ["HSE06 exaggerates a metal's splitting of the spins, and can make a half-metal of one that really has no such gap, or no moments.", "The calculation keeps the crystal's symmetry, so it could miss a gap that needs orbitals or charges to order, or atoms to pair.", "The remaining notes are on the crystal's structure and ground state.", "Few compounds of Pa have been made, so a missing competing phase is likelier than usual.", "Without a U, r²SCAN can turn an insulating oxide or halide with moments into a metal.", "r²SCAN can give a metal moments that are too large, or that the real one lacks, and can choose the wrong order."], "values": {"band_gap_eV": 0.0, "gap_of_one_spin_eV": 5.46}, "structure": {"cell": {"a": 10.018, "c": 9.326}, "sites": [["Y", "18f", 0.0423, 0.2544, 0.6463], ["Pa", "3a", 0, 0, 0], ["O", "18f", 0.0332, 0.2188, 0.3969], ["O", "18f", 0.0368, 0.2054, 0.8886]], "relaxed_in": "r²SCAN", "starting_structure": "a calculated one from the Alexandria database"}, "ground_state": {"method": "r²SCAN", "program": "dft", "energy_above_hull_meV_per_atom": 51, "band_gap_eV": 0.0, "band_gap_with_spin_orbit_eV": 0.0, "magnetic_order": "ferromagnetic"}, "notes_on_the_results": {"notes": ["It is a half-metal in HSE06: the majority spin has a gap of 5.46 eV, with the Fermi level about 0.3 eV above the gap's lower edge.", "In r²SCAN it is a half-metal too.", "The remaining notes are on the crystal's structure and ground state.", "The ground state's Fermi level lies about 0.1 eV below a gap of about 3.7 eV, with 1 hole between them for every 19 atoms."]}, "run_times": {"this_property": ["HSE06 single point with band energies (19 atoms, 4×4×4 k-mesh, bands at 7 k-points, spin-polarised): 3.4 min on 16 vCPUs (AMD EPYC).", "PBEsol+U single point, 2 runs (19 atoms, 3×3×3 k-mesh, spin-polarised): 18 to 23 s each on 4 vCPUs (Intel Xeon).", "HSE06 single point (19 atoms, 4×4×4 k-mesh, spin-polarised): 81 s on 16 vCPUs (AMD EPYC).", "Together these used 78 vCPU-minutes."]}}